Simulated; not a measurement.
{"material": "amorphous Y₀.₇Hf₀.₃O₁.₄₁N₀.₁₆ on 4H-SiC", "family": "amorphous insulators on GaN and silicon carbide", "design": {"channel": "4H-SiC", "host": "Y", "guest": "Hf", "share": 0.3, "nitrogen": 0.1}, "what": "one periodic stack of amorphous Y₀.₇Hf₀.₃O₁.₄₁N₀.₁₆ and 4H-SiC(0001), with two interfaces", "formula": "Hf11Y25C120H24N7O61Si120", "method": "Quenched from the melt with the learned potential PET-MAD, and partly relaxed in r²SCAN with the channel's inner planes held. The barriers use this stack's line-up, HSE06 edges for the channel, and dielectric-dependent PBE0 edges for the vibrating glass. The channel is two mirrored halves, whose backs are capped with hydrogen and face each other across a gap.", "check_against_measurements": {"summary": "Barriers for holes were compared with 18 photoemission values from three groups, mostly of simple oxides on GaN. A change of insulator within one group's values was 0.63 eV off, against 1.03 eV for predicting no change, but among the metal oxides alone it was hardly better than predicting no change. Barriers for electrons failed the same check (1.6 eV off, no better than no change), and oxynitrides, the interface's own dipole and the other properties are unchecked.", "properties": {"barrier for holes": {"bar": "missed, with an error in a change of 0.63 eV, where 0.5 was allowed and predicting no change gives 1.03", "least_change_taken_as_resolved": "0.65 eV"}}, "failed": {"barrier for electrons": "an error in a change of 1.63 eV, against a bar of 0.50 and 1.60 for predicting no change"}}, "known_limit": "Against 12 measured cases on GaN and SiC, ten of this method's conduction edges were within about 0.8 eV, as often high as low. MgO's was about 3 eV too low, and that of an oxide of Al and Ti 1.5 eV too high. So a change in the barrier for electrons between insulators was no better than predicting none.", "caveats": ["By our own rule, a cell is partly crystallised if its cations' strongest Bragg peak is over half a perfect crystal's. Glassy ones have 0.15 to 0.4 of it, and some lie between.", "The hybrid's gaps of these glasses can miss those of real films by about 2 eV either way. Silica's is 9.9 eV against a measured 8.9 (Afanas'ev and Stesmans, 2000), and MgO's barriers on GaN are 2.3 eV for holes and 0.1 for electrons, against a measured 1.2 and 2.8 (Supardan and colleagues, 2019)."], "quench_ps": 13.8, "partly_crystallised": false, "strongest_bragg_peak_of_the_cations": 0.459, "barriers_ev": {"electrons": -0.299, "holes": 2.192}, "r2scan_gap_at_one_k_point_ev": 1.846, "largest_force_left_ev_angstrom": 0.77, "structure_from_learned_potential": {"lattice_angstrom": [[9.228, 5.328, 0.0], [-9.228, 5.328, 0.0], [0.0, 0.0, 44.64]], "sites_fractional": [["Si", 0.9994, 0.4993, 0.614], ["Si", 0.165, 0.8338, 0.615], ["Si", 0.0048, 0.0103, 0.6139], ["Si", 0.1645, 0.3384, 0.6136], ["Si", 0.3373, 0.6692, 0.6144], ["Si", 0.3353, 0.1677, 0.613], ["Si", 0.4995, 0.497, 0.6161], ["Si", 0.6733, 0.8365, 0.6171], ["Si", 0.4964, 0.9974, 0.6135], ["Si", 0.6666, 0.3304, 0.6148], ["Si", 0.8308, 0.6615, 0.6145], ["Si", 0.8328, 0.1673, 0.6132], ["C", 0.1676, 0.6681, 0.6008], ["C", 0.3304, 0.9982, 0.5997], ["C", 0.1708, 0.1732, 0.5996], ["C", 0.3345, 0.5016, 0.6004], ["C", 0.504, 0.8342, 0.6006], ["C", 0.5018, 0.3332, 0.6], ["C", 0.6664, 0.6662, 0.6012], ["C", 0.8349, 0.0019, 0.5999], ["C", 0.6644, 0.1642, 0.5999], ["C", 0.8331, 0.4981, 0.6], ["C", 0.9987, 0.8347, 0.6014], ["C", 0.9982, 0.334, 0.5992], ["Si", 0.1669, 0.6671, 0.558], ["Si", 0.3325, 0.9993, 0.5575], ["Si", 0.1674, 0.1681, 0.5574], ["Si", 0.3339, 0.5004, 0.558], ["Si", 0.5012, 0.8333, 0.5581], ["Si", 0.5005, 0.3337, 0.5578], ["Si", 0.6663, 0.6667, 0.5584], ["Si", 0.8331, 0.9998, 0.5578], ["Si", 0.6661, 0.1662, 0.5576], ["Si", 0.8329, 0.4996, 0.5577], ["Si", 0.9995, 0.8334, 0.5582], ["Si", 0.9996, 0.3335, 0.5573], ["C", 0.1667, 0.5, 0.5435], ["C", 0.3333, 0.8333, 0.5435], ["C", 0.1667, 1.0, 0.5435], ["C", 0.3333, 0.3333, 0.5435], ["C", 0.5, 0.6667, 0.5435], ["C", 0.5, 0.1667, 0.5435], ["C", 0.6667, 0.5, 0.5435], ["C", 0.8333, 0.8333, 0.5435], ["C", 0.6667, 1.0, 0.5435], ["C", 0.8333, 0.3333, 0.5435], ["C", 0.0, 0.6667, 0.5435], ["C", 0.0, 0.1667, 0.5435], ["Si", 0.1667, 0.5, 0.5011], ["Si", 0.3333, 0.8333, 0.5011], ["Si", 0.1667, 1.0, 0.5011], ["Si", 0.3333, 0.3333, 0.5011], ["Si", 0.5, 0.6667, 0.5011], ["Si", 0.5, 0.1667, 0.5011], ["Si", 0.6667, 0.5, 0.5011], ["Si", 0.8333, 0.8333, 0.5011], ["Si", 0.6667, 1.0, 0.5011], ["Si", 0.8333, 0.3333, 0.5011], ["Si", 0.0, 0.6667, 0.5011], ["Si", 0.0, 0.1667, 0.5011], ["C", 0.1667, 0.6667, 0.487], ["C", 0.3333, 0.0, 0.487], ["C", 0.1667, 0.1667, 0.487], ["C", 0.3333, 0.5, 0.487], ["C", 0.5, 0.8333, 0.487], ["C", 0.5, 0.3333, 0.487], ["C", 0.6667, 0.6667, 0.487], ["C", 0.8333, 0.0, 0.487], ["C", 0.6667, 0.1667, 0.487], ["C", 0.8333, 0.5, 0.487], ["C", 0.0, 0.8333, 0.487], ["C", 0.0, 0.3333, 0.487], ["Si", 0.1667, 0.6667, 0.4447], ["Si", 0.3333, 0.0, 0.4447], ["Si", 0.1667, 0.1667, 0.4447], ["Si", 0.3333, 0.5, 0.4447], ["Si", 0.5, 0.8333, 0.4447], ["Si", 0.5, 0.3333, 0.4447], ["Si", 0.6667, 0.6667, 0.4447], ["Si", 0.8333, 0.0, 0.4447], ["Si", 0.6667, 0.1667, 0.4447], ["Si", 0.8333, 0.5, 0.4447], ["Si", 0.0, 0.8333, 0.4447], ["Si", 0.0, 0.3333, 0.4447], ["C", 1.0, 0.5, 0.4307], ["C", 0.1667, 0.8333, 0.4307], ["C", 0.0, 0.0, 0.4307], ["C", 0.1667, 0.3333, 0.4307], ["C", 0.3333, 0.6667, 0.4307], ["C", 0.3333, 0.1667, 0.4307], ["C", 0.5, 0.5, 0.4307], ["C", 0.6667, 0.8333, 0.4307], ["C", 0.5, 1.0, 0.4307], ["C", 0.6667, 0.3333, 0.4307], ["C", 0.8333, 0.6667, 0.4307], ["C", 0.8333, 0.1667, 0.4307], ["Si", 1.0, 0.5, 0.3883], ["Si", 0.1667, 0.8333, 0.3883], ["Si", 0.0, 0.0, 0.3883], ["Si", 0.1667, 0.3333, 0.3883], ["Si", 0.3333, 0.6667, 0.3883], ["Si", 0.3333, 0.1667, 0.3883], ["Si", 0.5, 0.5, 0.3883], ["Si", 0.6667, 0.8333, 0.3883], ["Si", 0.5, 1.0, 0.3883], ["Si", 0.6667, 0.3333, 0.3883], ["Si", 0.8333, 0.6667, 0.3883], ["Si", 0.8333, 0.1667, 0.3883], ["C", 0.1667, 0.6667, 0.3742], ["C", 0.3333, 0.0, 0.3742], ["C", 0.1667, 0.1667, 0.3742], ["C", 0.3333, 0.5, 0.3742], ["C", 0.5, 0.8333, 0.3742], ["C", 0.5, 0.3333, 0.3742], ["C", 0.6667, 0.6667, 0.3742], ["C", 0.8333, 0.0, 0.3742], ["C", 0.6667, 0.1667, 0.3742], ["C", 0.8333, 0.5, 0.3742], ["C", 0.0, 0.8333, 0.3742], ["C", 0.0, 0.3333, 0.3742], ["H", 0.1667, 0.6667, 0.3502], ["H", 0.3333, 0.0, 0.3502], ["H", 0.1667, 0.1667, 0.3502], ["H", 0.3333, 0.5, 0.3502], ["H", 0.5, 0.8333, 0.3502], ["H", 0.5, 0.3333, 0.3502], ["H", 0.6667, 0.6667, 0.3502], ["H", 0.8333, 0.0, 0.3502], ["H", 0.6667, 0.1667, 0.3502], ["H", 0.8333, 0.5, 0.3502], ["H", 0.0, 0.8333, 0.3502], ["H", 0.0, 0.3333, 0.3502], ["Si", 0.0012, 0.4996, 0.9994], ["Si", 0.1647, 0.8369, 0.9997], ["Si", 0.0001, 0.0026, 0.0009], ["Si", 0.1666, 0.335, 0.9995], ["Si", 0.3355, 0.6677, 0.9999], ["Si", 0.3296, 0.1679, 0.9984], ["Si", 0.5032, 0.4976, 0.9987], ["Si", 0.6731, 0.8319, 0.0005], ["Si", 0.4964, 0.0001, 0.0011], ["Si", 0.6687, 0.3337, 0.9976], ["Si", 0.8342, 0.6658, 0.0006], ["Si", 0.8272, 0.1597, 0.0003], ["C", 0.1679, 0.6682, 0.0133], ["C", 0.3309, 0.0015, 0.0141], ["C", 0.1657, 0.1688, 0.0143], ["C", 0.3358, 0.5006, 0.013], ["C", 0.5031, 0.8339, 0.0134], ["C", 0.5008, 0.332, 0.013], ["C", 0.6667, 0.6636, 0.0143], ["C", 0.8337, 0.9989, 0.0151], ["C", 0.6646, 0.1667, 0.014], ["C", 0.8346, 0.4992, 0.0135], ["C", 0.9985, 0.8344, 0.0143], ["C", 0.9975, 0.3311, 0.0133], ["Si", 0.1668, 0.6669, 0.056], ["Si", 0.3329, 0.0006, 0.0563], ["Si", 0.1667, 0.1673, 0.0563], ["Si", 0.3339, 0.4998, 0.0559], ["Si", 0.5006, 0.8334, 0.0562], ["Si", 0.5003, 0.333, 0.0556], ["Si", 0.6664, 0.6657, 0.0564], ["Si", 0.8335, 0.9999, 0.0568], ["Si", 0.6662, 0.1672, 0.0562], ["Si", 0.8333, 0.4995, 0.056], ["Si", 0.9998, 0.8336, 0.0565], ["Si", 0.9995, 0.3329, 0.056], ["C", 0.1667, 0.5, 0.0704], ["C", 0.3333, 0.8333, 0.0704], ["C", 0.1667, 1.0, 0.0704], ["C", 0.3333, 0.3333, 0.0704], ["C", 0.5, 0.6667, 0.0704], ["C", 0.5, 0.1667, 0.0704], ["C", 0.6667, 0.5, 0.0704], ["C", 0.8333, 0.8333, 0.0704], ["C", 0.6667, 1.0, 0.0704], ["C", 0.8333, 0.3333, 0.0704], ["C", 0.0, 0.6667, 0.0704], ["C", 0.0, 0.1667, 0.0704], ["Si", 0.1667, 0.5, 0.1128], ["Si", 0.3333, 0.8333, 0.1128], ["Si", 0.1667, 1.0, 0.1128], ["Si", 0.3333, 0.3333, 0.1128], ["Si", 0.5, 0.6667, 0.1128], ["Si", 0.5, 0.1667, 0.1128], ["Si", 0.6667, 0.5, 0.1128], ["Si", 0.8333, 0.8333, 0.1128], ["Si", 0.6667, 1.0, 0.1128], ["Si", 0.8333, 0.3333, 0.1128], ["Si", 0.0, 0.6667, 0.1128], ["Si", 0.0, 0.1667, 0.1128], ["C", 0.1667, 0.6667, 0.1269], ["C", 0.3333, 0.0, 0.1269], ["C", 0.1667, 0.1667, 0.1269], ["C", 0.3333, 0.5, 0.1269], ["C", 0.5, 0.8333, 0.1269], ["C", 0.5, 0.3333, 0.1269], ["C", 0.6667, 0.6667, 0.1269], ["C", 0.8333, 0.0, 0.1269], ["C", 0.6667, 0.1667, 0.1269], ["C", 0.8333, 0.5, 0.1269], ["C", 0.0, 0.8333, 0.1269], ["C", 0.0, 0.3333, 0.1269], ["Si", 0.1667, 0.6667, 0.1692], ["Si", 0.3333, 0.0, 0.1692], ["Si", 0.1667, 0.1667, 0.1692], ["Si", 0.3333, 0.5, 0.1692], ["Si", 0.5, 0.8333, 0.1692], ["Si", 0.5, 0.3333, 0.1692], ["Si", 0.6667, 0.6667, 0.1692], ["Si", 0.8333, 0.0, 0.1692], ["Si", 0.6667, 0.1667, 0.1692], ["Si", 0.8333, 0.5, 0.1692], ["Si", 0.0, 0.8333, 0.1692], ["Si", 0.0, 0.3333, 0.1692], ["C", 1.0, 0.5, 0.1832], ["C", 0.1667, 0.8333, 0.1832], ["C", 0.0, 0.0, 0.1832], ["C", 0.1667, 0.3333, 0.1832], ["C", 0.3333, 0.6667, 0.1832], ["C", 0.3333, 0.1667, 0.1832], ["C", 0.5, 0.5, 0.1832], ["C", 0.6667, 0.8333, 0.1832], ["C", 0.5, 1.0, 0.1832], ["C", 0.6667, 0.3333, 0.1832], ["C", 0.8333, 0.6667, 0.1832], ["C", 0.8333, 0.1667, 0.1832], ["Si", 1.0, 0.5, 0.2256], ["Si", 0.1667, 0.8333, 0.2256], ["Si", 0.0, 0.0, 0.2256], ["Si", 0.1667, 0.3333, 0.2256], ["Si", 0.3333, 0.6667, 0.2256], ["Si", 0.3333, 0.1667, 0.2256], ["Si", 0.5, 0.5, 0.2256], ["Si", 0.6667, 0.8333, 0.2256], ["Si", 0.5, 1.0, 0.2256], ["Si", 0.6667, 0.3333, 0.2256], ["Si", 0.8333, 0.6667, 0.2256], ["Si", 0.8333, 0.1667, 0.2256], ["C", 0.1667, 0.6667, 0.2397], ["C", 0.3333, 0.0, 0.2397], ["C", 0.1667, 0.1667, 0.2397], ["C", 0.3333, 0.5, 0.2397], ["C", 0.5, 0.8333, 0.2397], ["C", 0.5, 0.3333, 0.2397], ["C", 0.6667, 0.6667, 0.2397], ["C", 0.8333, 0.0, 0.2397], ["C", 0.6667, 0.1667, 0.2397], ["C", 0.8333, 0.5, 0.2397], ["C", 0.0, 0.8333, 0.2397], ["C", 0.0, 0.3333, 0.2397], ["H", 0.1667, 0.6667, 0.2637], ["H", 0.3333, 0.0, 0.2637], ["H", 0.1667, 0.1667, 0.2637], ["H", 0.3333, 0.5, 0.2637], ["H", 0.5, 0.8333, 0.2637], ["H", 0.5, 0.3333, 0.2637], ["H", 0.6667, 0.6667, 0.2637], ["H", 0.8333, 0.0, 0.2637], ["H", 0.6667, 0.1667, 0.2637], ["H", 0.8333, 0.5, 0.2637], ["H", 0.0, 0.8333, 0.2637], ["H", 0.0, 0.3333, 0.2637], ["Hf", 0.0863, 0.4122, 0.8046], ["O", 0.83, 0.6498, 0.6517], ["O", 0.9929, 0.2189, 0.8264], ["O", 0.1647, 0.833, 0.6529], ["O", 0.1334, 0.0161, 0.7094], ["Hf", 0.3702, 0.7486, 0.7437], ["O", 0.3964, 0.0565, 0.8626], ["O", 0.1538, 0.8379, 0.9634], ["O", 0.5181, 0.4305, 0.828], ["O", 0.2805, 0.4082, 0.8003], ["Y", 0.6424, 0.1903, 0.8697], ["O", 0.2582, 0.2132, 0.8517], ["O", 0.5682, 0.8644, 0.7236], ["O", 0.4258, 0.9273, 0.7687], ["Y", 0.6566, 0.4651, 0.6831], ["O", 0.8715, 0.3461, 0.8784], ["O", 0.1301, 0.2961, 0.7143], ["O", 0.1683, 0.5429, 0.765], ["O", 0.0924, 0.7473, 0.7745], ["O", 0.3097, 0.5982, 0.7106], ["O", 0.7242, 0.7861, 0.8074], ["O", 0.217, 0.9939, 0.8124], ["Y", 0.1638, 0.6874, 0.9352], ["O", 0.3388, 0.6713, 0.9626], ["O", 0.4774, 0.6475, 0.7659], ["O", 0.8063, 0.1367, 0.9642], ["Y", 0.9754, 0.3216, 0.6839], ["Hf", 0.4376, 0.3812, 0.8713], ["Y", 0.1679, 0.6586, 0.6804], ["Y", 0.0925, 0.3185, 0.8733], ["O", 0.4116, 0.7729, 0.8305], ["Y", 0.8823, 0.3037, 0.9315], ["O", 0.4863, 0.9959, 0.964], ["Y", 0.9041, 0.8467, 0.6762], ["O", 0.4512, 0.4126, 0.7132], ["O", 0.8115, 0.0531, 0.7755], ["Hf", 0.1736, 0.989, 0.8627], ["N", 0.6884, 0.8475, 0.6559], ["Hf", 0.8242, 0.0141, 0.8185], ["O", 0.8286, 0.1385, 0.7152], ["Hf", 0.1553, 0.1746, 0.9361], ["O", 0.4825, 0.9925, 0.6504], ["O", 0.3417, 0.6742, 0.6514], ["Hf", 0.693, 0.5069, 0.9308], ["O", 0.1681, 0.3392, 0.9624], ["Hf", 0.9665, 0.5593, 0.869], ["N", 0.6756, 0.3414, 0.9588], ["Y", 0.5093, 0.6624, 0.6823], ["Y", 0.2004, 0.9578, 0.7529], ["O", 0.9705, 0.5082, 0.7121], ["N", 0.5782, 0.352, 0.8968], ["O", 0.2546, 0.8246, 0.7179], ["O", 0.8329, 0.6664, 0.9636], ["Hf", 0.2984, 0.6831, 0.8672], ["Y", 0.8857, 0.8334, 0.9308], ["Y", 0.7158, 0.7436, 0.7535], ["Y", 0.3375, 0.0142, 0.683], ["O", 0.0086, 0.4994, 0.9624], ["O", 0.9865, 0.1871, 0.9112], ["Hf", 0.9808, 0.5566, 0.7552], ["Y", 0.9514, 0.7886, 0.8065], ["O", 0.8916, 0.3893, 0.7848], ["O", 0.1065, 0.9978, 0.9043], ["O", 0.1431, 0.5237, 0.9008], ["O", 0.3342, 0.1602, 0.65], ["O", 0.9534, 0.8963, 0.7621], ["O", 0.216, 0.1838, 0.7656], ["O", 0.7938, 0.5814, 0.7685], ["Y", 0.9952, 0.1008, 0.7405], ["O", 0.0196, 0.0334, 0.65], ["N", 0.4916, 0.4824, 0.6543], ["O", 0.7261, 0.6933, 0.7074], ["N", 0.313, 0.1683, 0.9606], ["O", 0.1508, 0.3446, 0.6505], ["O", 0.4, 0.5541, 0.8669], ["Y", 0.6994, 0.416, 0.8027], ["N", 0.118, 0.5213, 0.8418], ["Y", 0.5941, 0.9205, 0.9357], ["O", 0.6552, 0.6696, 0.9145], ["Y", 0.4863, 0.6239, 0.816], ["O", 0.2892, 0.3392, 0.9056], ["O", 0.6924, 0.8332, 0.9639], ["Y", 0.2786, 0.2897, 0.6783], ["O", 0.6724, 0.0528, 0.8346], ["O", 0.9983, 0.0084, 0.9635], ["O", 0.1538, 0.7749, 0.8701], ["Hf", 0.3257, 0.2254, 0.8052], ["Y", 0.3087, 0.4254, 0.746], ["O", 0.6529, 0.1149, 0.9115], ["Y", 0.6419, 0.0912, 0.7487], ["O", 0.4017, 0.7692, 0.9072], ["Y", 0.4294, 0.9833, 0.8159], ["O", 0.0037, 0.4967, 0.6508], ["O", 0.9753, 0.9477, 0.8415], ["O", 0.6701, 0.3272, 0.6512], ["N", 0.5017, 0.2071, 0.7932], ["O", 0.8597, 0.5827, 0.8355], ["Y", 0.6591, 0.0212, 0.6794], ["O", 0.9032, 0.6094, 0.9096], ["Y", 0.401, 0.559, 0.9282], ["Y", 0.4839, 0.1658, 0.9346], ["O", 0.5381, 0.116, 0.7099], ["O", 0.8321, 0.1734, 0.6502], ["O", 0.5158, 0.5015, 0.9615]]}, "structure_after_r2scan": {"lattice_angstrom": [[9.228, 5.328, 0.0], [-9.228, 5.328, 0.0], [0.0, 0.0, 44.64]], "sites_fractional": [["Si", 0.0019, 0.5007, 0.6139], ["Si", 0.1678, 0.8352, 0.615], ["Si", 0.0071, 0.0106, 0.614], ["Si", 0.1661, 0.3375, 0.6137], ["Si", 0.3379, 0.6688, 0.6141], ["Si", 0.3375, 0.1687, 0.6127], ["Si", 0.5006, 0.4967, 0.6157], ["Si", 0.6733, 0.8362, 0.6162], ["Si", 0.4992, 0.9983, 0.6131], ["Si", 0.668, 0.3308, 0.6145], ["Si", 0.832, 0.6613, 0.6138], ["Si", 0.8349, 0.1684, 0.6129], ["C", 0.1693, 0.6691, 0.6007], ["C", 0.3328, 0.9993, 0.5997], ["C", 0.172, 0.1728, 0.5996], ["C", 0.3352, 0.5013, 0.6004], ["C", 0.5043, 0.8341, 0.6004], ["C", 0.5035, 0.3336, 0.5996], ["C", 0.6675, 0.6662, 0.6009], ["C", 0.8368, 0.0025, 0.6], ["C", 0.6665, 0.165, 0.5997], ["C", 0.835, 0.4984, 0.5999], ["C", 0.0003, 0.8349, 0.6016], ["C", 0.0004, 0.335, 0.5994], ["Si", 0.1671, 0.6672, 0.5579], ["Si", 0.333, 0.9995, 0.5574], ["Si", 0.1676, 0.1681, 0.5574], ["Si", 0.3339, 0.5001, 0.5579], ["Si", 0.5012, 0.8332, 0.5579], ["Si", 0.5008, 0.3337, 0.5577], ["Si", 0.6663, 0.6665, 0.5582], ["Si", 0.8335, 0.9999, 0.5578], ["Si", 0.6664, 0.1663, 0.5575], ["Si", 0.8333, 0.4994, 0.5576], ["Si", 0.9998, 0.8335, 0.5582], ["Si", 0.0, 0.3336, 0.5573], ["C", 0.1667, 0.5, 0.5435], ["C", 0.3333, 0.8333, 0.5435], ["C", 0.1667, 1.0, 0.5435], ["C", 0.3333, 0.3333, 0.5435], ["C", 0.5, 0.6667, 0.5435], ["C", 0.5, 0.1667, 0.5435], ["C", 0.6667, 0.5, 0.5435], ["C", 0.8333, 0.8333, 0.5435], ["C", 0.6667, 1.0, 0.5435], ["C", 0.8333, 0.3333, 0.5435], ["C", 0.0, 0.6667, 0.5435], ["C", 0.0, 0.1667, 0.5435], ["Si", 0.1667, 0.5, 0.5011], ["Si", 0.3333, 0.8333, 0.5011], ["Si", 0.1667, 1.0, 0.5011], ["Si", 0.3333, 0.3333, 0.5011], ["Si", 0.5, 0.6667, 0.5011], ["Si", 0.5, 0.1667, 0.5011], ["Si", 0.6667, 0.5, 0.5011], ["Si", 0.8333, 0.8333, 0.5011], ["Si", 0.6667, 1.0, 0.5011], ["Si", 0.8333, 0.3333, 0.5011], ["Si", 0.0, 0.6667, 0.5011], ["Si", 0.0, 0.1667, 0.5011], ["C", 0.1667, 0.6667, 0.487], ["C", 0.3333, 0.0, 0.487], ["C", 0.1667, 0.1667, 0.487], ["C", 0.3333, 0.5, 0.487], ["C", 0.5, 0.8333, 0.487], ["C", 0.5, 0.3333, 0.487], ["C", 0.6667, 0.6667, 0.487], ["C", 0.8333, 0.0, 0.487], ["C", 0.6667, 0.1667, 0.487], ["C", 0.8333, 0.5, 0.487], ["C", 0.0, 0.8333, 0.487], ["C", 0.0, 0.3333, 0.487], ["Si", 0.1667, 0.6667, 0.4447], ["Si", 0.3333, 0.0, 0.4447], ["Si", 0.1667, 0.1667, 0.4447], ["Si", 0.3333, 0.5, 0.4447], ["Si", 0.5, 0.8333, 0.4447], ["Si", 0.5, 0.3333, 0.4447], ["Si", 0.6667, 0.6667, 0.4447], ["Si", 0.8333, 0.0, 0.4447], ["Si", 0.6667, 0.1667, 0.4447], ["Si", 0.8333, 0.5, 0.4447], ["Si", 0.0, 0.8333, 0.4447], ["Si", 0.0, 0.3333, 0.4447], ["C", 1.0, 0.5, 0.4307], ["C", 0.1667, 0.8333, 0.4307], ["C", 0.0, 0.0, 0.4307], ["C", 0.1667, 0.3333, 0.4307], ["C", 0.3333, 0.6667, 0.4307], ["C", 0.3333, 0.1667, 0.4307], ["C", 0.5, 0.5, 0.4307], ["C", 0.6667, 0.8333, 0.4307], ["C", 0.5, 1.0, 0.4307], ["C", 0.6667, 0.3333, 0.4307], ["C", 0.8333, 0.6667, 0.4307], ["C", 0.8333, 0.1667, 0.4307], ["Si", 1.0, 0.5, 0.3883], ["Si", 0.1667, 0.8333, 0.3883], ["Si", 0.0, 0.0, 0.3883], ["Si", 0.1667, 0.3333, 0.3883], ["Si", 0.3333, 0.6667, 0.3883], ["Si", 0.3333, 0.1667, 0.3883], ["Si", 0.5, 0.5, 0.3883], ["Si", 0.6667, 0.8333, 0.3883], ["Si", 0.5, 1.0, 0.3883], ["Si", 0.6667, 0.3333, 0.3883], ["Si", 0.8333, 0.6667, 0.3883], ["Si", 0.8333, 0.1667, 0.3883], ["C", 0.1667, 0.6667, 0.3742], ["C", 0.3333, 0.0, 0.3742], ["C", 0.1667, 0.1667, 0.3742], ["C", 0.3333, 0.5, 0.3742], ["C", 0.5, 0.8333, 0.3742], ["C", 0.5, 0.3333, 0.3742], ["C", 0.6667, 0.6667, 0.3742], ["C", 0.8333, 0.0, 0.3742], ["C", 0.6667, 0.1667, 0.3742], ["C", 0.8333, 0.5, 0.3742], ["C", 0.0, 0.8333, 0.3742], ["C", 0.0, 0.3333, 0.3742], ["H", 0.1667, 0.6667, 0.3502], ["H", 0.3333, 0.0, 0.3502], ["H", 0.1667, 0.1667, 0.3502], ["H", 0.3333, 0.5, 0.3502], ["H", 0.5, 0.8333, 0.3502], ["H", 0.5, 0.3333, 0.3502], ["H", 0.6667, 0.6667, 0.3502], ["H", 0.8333, 0.0, 0.3502], ["H", 0.6667, 0.1667, 0.3502], ["H", 0.8333, 0.5, 0.3502], ["H", 0.0, 0.8333, 0.3502], ["H", 0.0, 0.3333, 0.3502], ["Si", 1.0, 0.4999, 0.9993], ["Si", 0.1625, 0.8371, 0.9999], ["Si", 0.9996, 0.0053, 0.0002], ["Si", 0.1674, 0.3373, 0.0002], ["Si", 0.3349, 0.6675, 0.0018], ["Si", 0.3304, 0.1697, 0.9981], ["Si", 0.5042, 0.4982, 0.9997], ["Si", 0.666, 0.8283, 0.0004], ["Si", 0.496, 0.9995, 0.0004], ["Si", 0.6681, 0.3341, 0.9975], ["Si", 0.8317, 0.6669, 0.0011], ["Si", 0.8273, 0.1609, 0.9996], ["C", 0.166, 0.6689, 0.0133], ["C", 0.3302, 0.0011, 0.0133], ["C", 0.1655, 0.1696, 0.0142], ["C", 0.3363, 0.5007, 0.0139], ["C", 0.501, 0.8348, 0.0142], ["C", 0.5007, 0.3319, 0.0133], ["C", 0.6659, 0.6645, 0.0149], ["C", 0.8311, 0.9978, 0.014], ["C", 0.6643, 0.1664, 0.0135], ["C", 0.8342, 0.5006, 0.0134], ["C", 0.9978, 0.8362, 0.014], ["C", 0.997, 0.3318, 0.0132], ["Si", 0.1662, 0.6672, 0.0562], ["Si", 0.3327, 0.0004, 0.056], ["Si", 0.1666, 0.1672, 0.0563], ["Si", 0.3342, 0.4996, 0.0564], ["Si", 0.5006, 0.8339, 0.0565], ["Si", 0.5002, 0.3327, 0.0557], ["Si", 0.6663, 0.6659, 0.0567], ["Si", 0.8329, 0.9995, 0.0563], ["Si", 0.6661, 0.167, 0.056], ["Si", 0.833, 0.4994, 0.056], ["Si", 0.9996, 0.834, 0.0565], ["Si", 0.999, 0.3326, 0.056], ["C", 0.1667, 0.5, 0.0704], ["C", 0.3333, 0.8333, 0.0704], ["C", 0.1667, 1.0, 0.0704], ["C", 0.3333, 0.3333, 0.0704], ["C", 0.5, 0.6667, 0.0704], ["C", 0.5, 0.1667, 0.0704], ["C", 0.6667, 0.5, 0.0704], ["C", 0.8333, 0.8333, 0.0704], ["C", 0.6667, 1.0, 0.0704], ["C", 0.8333, 0.3333, 0.0704], ["C", 0.0, 0.6667, 0.0704], ["C", 0.0, 0.1667, 0.0704], ["Si", 0.1667, 0.5, 0.1128], ["Si", 0.3333, 0.8333, 0.1128], ["Si", 0.1667, 1.0, 0.1128], ["Si", 0.3333, 0.3333, 0.1128], ["Si", 0.5, 0.6667, 0.1128], ["Si", 0.5, 0.1667, 0.1128], ["Si", 0.6667, 0.5, 0.1128], ["Si", 0.8333, 0.8333, 0.1128], ["Si", 0.6667, 1.0, 0.1128], ["Si", 0.8333, 0.3333, 0.1128], ["Si", 0.0, 0.6667, 0.1128], ["Si", 0.0, 0.1667, 0.1128], ["C", 0.1667, 0.6667, 0.1269], ["C", 0.3333, 0.0, 0.1269], ["C", 0.1667, 0.1667, 0.1269], ["C", 0.3333, 0.5, 0.1269], ["C", 0.5, 0.8333, 0.1269], ["C", 0.5, 0.3333, 0.1269], ["C", 0.6667, 0.6667, 0.1269], ["C", 0.8333, 0.0, 0.1269], ["C", 0.6667, 0.1667, 0.1269], ["C", 0.8333, 0.5, 0.1269], ["C", 0.0, 0.8333, 0.1269], ["C", 0.0, 0.3333, 0.1269], ["Si", 0.1667, 0.6667, 0.1692], ["Si", 0.3333, 0.0, 0.1692], ["Si", 0.1667, 0.1667, 0.1692], ["Si", 0.3333, 0.5, 0.1692], ["Si", 0.5, 0.8333, 0.1692], ["Si", 0.5, 0.3333, 0.1692], ["Si", 0.6667, 0.6667, 0.1692], ["Si", 0.8333, 0.0, 0.1692], ["Si", 0.6667, 0.1667, 0.1692], ["Si", 0.8333, 0.5, 0.1692], ["Si", 0.0, 0.8333, 0.1692], ["Si", 0.0, 0.3333, 0.1692], ["C", 1.0, 0.5, 0.1832], ["C", 0.1667, 0.8333, 0.1832], ["C", 0.0, 0.0, 0.1832], ["C", 0.1667, 0.3333, 0.1832], ["C", 0.3333, 0.6667, 0.1832], ["C", 0.3333, 0.1667, 0.1832], ["C", 0.5, 0.5, 0.1832], ["C", 0.6667, 0.8333, 0.1832], ["C", 0.5, 1.0, 0.1832], ["C", 0.6667, 0.3333, 0.1832], ["C", 0.8333, 0.6667, 0.1832], ["C", 0.8333, 0.1667, 0.1832], ["Si", 1.0, 0.5, 0.2256], ["Si", 0.1667, 0.8333, 0.2256], ["Si", 0.0, 0.0, 0.2256], ["Si", 0.1667, 0.3333, 0.2256], ["Si", 0.3333, 0.6667, 0.2256], ["Si", 0.3333, 0.1667, 0.2256], ["Si", 0.5, 0.5, 0.2256], ["Si", 0.6667, 0.8333, 0.2256], ["Si", 0.5, 1.0, 0.2256], ["Si", 0.6667, 0.3333, 0.2256], ["Si", 0.8333, 0.6667, 0.2256], ["Si", 0.8333, 0.1667, 0.2256], ["C", 0.1667, 0.6667, 0.2397], ["C", 0.3333, 0.0, 0.2397], ["C", 0.1667, 0.1667, 0.2397], ["C", 0.3333, 0.5, 0.2397], ["C", 0.5, 0.8333, 0.2397], ["C", 0.5, 0.3333, 0.2397], ["C", 0.6667, 0.6667, 0.2397], ["C", 0.8333, 0.0, 0.2397], ["C", 0.6667, 0.1667, 0.2397], ["C", 0.8333, 0.5, 0.2397], ["C", 0.0, 0.8333, 0.2397], ["C", 0.0, 0.3333, 0.2397], ["H", 0.1667, 0.6667, 0.2637], ["H", 0.3333, 0.0, 0.2637], ["H", 0.1667, 0.1667, 0.2637], ["H", 0.3333, 0.5, 0.2637], ["H", 0.5, 0.8333, 0.2637], ["H", 0.5, 0.3333, 0.2637], ["H", 0.6667, 0.6667, 0.2637], ["H", 0.8333, 0.0, 0.2637], ["H", 0.6667, 0.1667, 0.2637], ["H", 0.8333, 0.5, 0.2637], ["H", 0.0, 0.8333, 0.2637], ["H", 0.0, 0.3333, 0.2637], ["Hf", 0.1037, 0.4396, 0.8047], ["O", 0.8288, 0.6487, 0.6511], ["O", 0.0151, 0.2464, 0.8268], ["O", 0.1723, 0.838, 0.6529], ["O", 0.1981, 0.073, 0.7101], ["Hf", 0.3832, 0.7659, 0.7442], ["O", 0.41, 0.0587, 0.8628], ["O", 0.1426, 0.8358, 0.9623], ["O", 0.5451, 0.4681, 0.8303], ["O", 0.299, 0.4348, 0.8009], ["Y", 0.6558, 0.2085, 0.8691], ["O", 0.2913, 0.2426, 0.8538], ["O", 0.5857, 0.8802, 0.7252], ["O", 0.4405, 0.9523, 0.7677], ["Y", 0.6591, 0.4666, 0.6825], ["O", 0.8822, 0.3679, 0.8775], ["O", 0.141, 0.3175, 0.7148], ["O", 0.1875, 0.5715, 0.7653], ["O", 0.1105, 0.7749, 0.7749], ["O", 0.3225, 0.6168, 0.7114], ["O", 0.7449, 0.8167, 0.8062], ["O", 0.236, 0.02, 0.813], ["Y", 0.1864, 0.6882, 0.9373], ["O", 0.3366, 0.6675, 0.965], ["O", 0.4916, 0.665, 0.7662], ["O", 0.8111, 0.1419, 0.963], ["Y", 0.9816, 0.3282, 0.683], ["Hf", 0.4797, 0.4316, 0.8751], ["Y", 0.1742, 0.6672, 0.6805], ["Y", 0.1249, 0.3499, 0.8724], ["O", 0.4269, 0.7981, 0.8306], ["Y", 0.8892, 0.3144, 0.93], ["O", 0.4875, 0.9946, 0.9631], ["Y", 0.8875, 0.842, 0.6743], ["O", 0.459, 0.4275, 0.7131], ["O", 0.8402, 0.0864, 0.7757], ["Hf", 0.1978, 0.015, 0.8619], ["N", 0.6877, 0.8446, 0.6552], ["Hf", 0.8453, 0.0421, 0.8186], ["O", 0.842, 0.1415, 0.7141], ["Hf", 0.1692, 0.1964, 0.9358], ["O", 0.4908, 0.9935, 0.6501], ["O", 0.3429, 0.6731, 0.6512], ["Hf", 0.6976, 0.5122, 0.9322], ["O", 0.1743, 0.3488, 0.9633], ["Hf", 0.9822, 0.581, 0.8691], ["N", 0.6767, 0.3416, 0.9587], ["Y", 0.5073, 0.6585, 0.6815], ["Y", 0.2299, 0.9895, 0.7534], ["O", 0.9822, 0.5228, 0.7129], ["N", 0.591, 0.352, 0.897], ["O", 0.2655, 0.8383, 0.718], ["O", 0.8294, 0.6715, 0.964], ["Hf", 0.3141, 0.7114, 0.8675], ["Y", 0.9754, 0.8414, 0.9332], ["Y", 0.7279, 0.762, 0.7525], ["Y", 0.3497, 0.0238, 0.6824], ["O", 0.0108, 0.5029, 0.9622], ["O", 0.0088, 0.2151, 0.9099], ["Hf", 0.9982, 0.5835, 0.7554], ["Y", 0.967, 0.8136, 0.806], ["O", 0.9111, 0.4182, 0.785], ["O", 0.1414, 0.0258, 0.9049], ["O", 0.1488, 0.5462, 0.8999], ["O", 0.3387, 0.1647, 0.6496], ["O", 0.9699, 0.9141, 0.7579], ["O", 0.2308, 0.2068, 0.7679], ["O", 0.8112, 0.6068, 0.7687], ["Y", 0.0141, 0.1241, 0.7417], ["O", 0.022, 0.0312, 0.6504], ["N", 0.4941, 0.4822, 0.654], ["O", 0.7263, 0.6955, 0.7072], ["N", 0.3184, 0.1736, 0.9603], ["O", 0.1535, 0.3414, 0.6508], ["O", 0.3911, 0.5697, 0.8647], ["Y", 0.7203, 0.4453, 0.8036], ["N", 0.1327, 0.5505, 0.8411], ["Y", 0.6202, 0.944, 0.9353], ["O", 0.6122, 0.6142, 0.906], ["Y", 0.501, 0.6486, 0.8165], ["O", 0.3095, 0.3629, 0.9069], ["O", 0.6613, 0.814, 0.9637], ["Y", 0.2811, 0.2872, 0.6797], ["O", 0.6887, 0.0761, 0.8325], ["O", 0.0046, 0.0167, 0.9626], ["O", 0.1611, 0.7972, 0.8709], ["Hf", 0.345, 0.2555, 0.8079], ["Y", 0.3224, 0.4429, 0.7463], ["O", 0.6699, 0.1322, 0.9104], ["Y", 0.6615, 0.1055, 0.7475], ["O", 0.4156, 0.7822, 0.9091], ["Y", 0.4475, 0.0069, 0.8154], ["O", 0.0097, 0.5018, 0.6509], ["O", 0.9955, 0.9755, 0.8409], ["O", 0.6709, 0.3275, 0.6509], ["N", 0.5192, 0.236, 0.7961], ["O", 0.8796, 0.6114, 0.8354], ["Y", 0.6664, 0.0241, 0.679], ["O", 0.9123, 0.6243, 0.9108], ["Y", 0.4167, 0.5743, 0.9312], ["Y", 0.487, 0.1687, 0.9336], ["O", 0.5582, 0.1304, 0.709], ["O", 0.8359, 0.1751, 0.6499], ["O", 0.523, 0.5033, 0.9626]]}, "definitions": "The barrier for holes is the channel's valence edge less the insulator's, and that for electrons is the insulator's conduction edge less the channel's. By our own rule, the glass's valence edge passes over one filled level for every 20 anions, which in oxides usually puts it 0.2 to 0.7 eV under the highest, and with nitrogen can put it further. Its conduction edge passes over up to as many empty levels that are spread over fewer than ten atoms.", "run_times": ["r²SCAN and HSE06 on the channel's crystal (8 atoms): 8 s on 16 vCPUs (Intel Xeon).", "melt, quench and vibrations of the glass with PET-MAD, 6 runs (103 atoms): 1,022 to 2,383 s each on 4 vCPUs (AMD EPYC, Intel Xeon).", "r²SCAN relaxation of the glass in the DFT code, 6 runs (103 atoms): 270 to 509 s each on 16 vCPUs (AMD EPYC, Intel Xeon).", "levels of the glass in the DFT code, once with HSE06 and twice with dielectric-dependent PBE0, 6 runs (103 atoms): 287 to 366 s each on 16 vCPUs (AMD EPYC).", "melt and quench of the insulator on the channel with PET-MAD, 10 runs (272 atoms): 714 to 2,335 s each on 16 vCPUs (AMD EPYC, Intel Xeon).", "r²SCAN relaxation of the stack in the DFT code, 10 runs (368 atoms): 187 to 953 s each on 16 vCPUs (AMD EPYC, Intel Xeon)."]}